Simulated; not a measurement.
{"formula": "Eu4Sb2O", "space_group": "I4/mmm", "property": "electric field gradients and quadrupole couplings", "method": {"name": "r²SCAN+rVV10", "program": "dft", "known_error": "In our tests on 74 crystals, none a known magnet or with a U, 83 quadrupole couplings lay typically 10% from the measured ones, but small ones can be far off, and in four salts with nearly degenerate d orbitals Fe's Mössbauer splittings were mostly 1.6 to 3 times too large."}, "notes": ["The gradients are for atoms at rest. Vzz is the tensor's principal value of largest size. A coupling is the size of eQVzz/h, for the isotope's tabulated quadrupole moment Q (Stone, IAEA, INDC(NDS)-0833, 2021). A site's number counts its element's sites in the structure's order.", "Spin–orbit coupling is left out, which can move the gradients at and beside Eu and Sb. In our tests it moved some heavy elements' by next to nothing, and Bi's in Bi₂Se₃ by over half.", "We haven't compared a gradient at Eu with measurement, so the known error doesn't cover it.", "The gradients are those of the magnetic state, whose order, uneven filling of the orbitals or slight distortion can give a site a gradient or an asymmetry that the structure's symmetry forbids. Where it makes a site's atoms differ, the largest is given. An NQR line leaves out the hyperfine field of that order, which would split it.", "The remaining notes are on the crystal's structure and ground state.", "r²SCAN can make the volume of a compound of divalent Eu 5% too small."], "caution": "Some of these results are doubtful; see the notes after them.", "values": {"sites": {"Eu1": {"Vzz_1e21_V_per_m2": -23.3, "asymmetry": 0.2, "isotope": "151Eu", "quadrupole_coupling_size_MHz": 510, "highest_NQR_line_MHz": 152}, "Eu2": {"Vzz_1e21_V_per_m2": -3.3, "asymmetry": 0.0, "isotope": "151Eu", "quadrupole_coupling_size_MHz": 72.1, "highest_NQR_line_MHz": 21.6}, "Sb": {"Vzz_1e21_V_per_m2": -4.58, "asymmetry": 0.0, "Vzz_axis": "along c (towards a neighbouring Eu)", "isotope": "121Sb", "quadrupole_coupling_size_MHz": 60.1, "highest_NQR_line_MHz": 18.0}, "O": {"Vzz_1e21_V_per_m2": 3.93, "asymmetry": 0.0, "isotope": "17O", "quadrupole_coupling_size_MHz": 2.43, "highest_NQR_line_MHz": 0.73}}}, "structure": {"cell": {"a": 4.839, "c": 16.73}, "sites": [["Eu", "4c", 0, 0.5, 0], ["Eu", "4e", 0, 0, 0.1661], ["Sb", "4e", 0, 0, 0.3618], ["O", "2a", 0, 0, 0]], "relaxed_in": "r²SCAN+rVV10", "starting_structure": "a calculated one from the Materials Project"}, "ground_state": {"method": "r²SCAN+rVV10", "program": "dft", "energy_above_hull_meV_per_atom": 0, "magnetic_order": "ferromagnetic"}, "notes_on_the_results": {"notes": ["By Löwdin's projections, Sb's p orbital along the axis of Vzz holds 1.31 electrons, and the two across it 1.28 each on average. These counts move charge from anions to cations, so they compare only between sites with like neighbours, and to about 0.03 electron. In our tests an imbalance of under 0.2 electron followed the gradient poorly.", "At Eu1, Eu2 and O, a coarser mesh of k-points may change the gradient by up to a quarter, or by 0.04 × 10²¹ V/m² where it is small.", "The remaining notes are on the crystal's structure and ground state.", "r²SCAN puts europium's filled 4f states too high, which often closes a gap, and then makes its magnetic order unreliable. In that functional the crystal's electrons nearly fill whole bands, so the real one may well be a semiconductor.", "Spin–orbit coupling takes the ground state's density of states at the Fermi level from 0.08 to 0.22 per eV per atom.", "r²SCAN+rVV10 can choose the wrong magnetic order in a metal."]}, "run_times": {"this_property": ["r²SCAN+rVV10 single point with electric field gradients, 2 runs (7 atoms, spin-polarised): 50 s (1,125 k-points) and 67 s (2,304 k-points) on 16 vCPUs (AMD EPYC).", "r²SCAN+rVV10 single point (7 atoms, 512 k-points, spin-polarised): 39 s on 16 vCPUs (AMD EPYC).", "Together these used 42 vCPU-minutes."]}}